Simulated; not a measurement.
{"formula": "Bi12FeO20", "space_group": "I222", "property": "magnetic ground state among collinear orders", "method": {"name": "r²SCAN+U (U = 2.5 eV on Fe)", "program": "dft", "known_error": "On oxides and halides with a U in our tests, it told rightly whether a magnet has a net moment or is an antiferromagnet in 158 of 184, missed measured ordered moments by 0.3 μB on average, and gave an order to 10 of 11 that really have none. Its competing phases and elements may have used one too. Put on one zero, their energies agreed within 0.13 meV per atom in nine of ten, but about one magnetic run in fifty ended in another state."}, "notes": ["The moments are spins alone, and a site's is that within a sphere whose radius is about 0.4 of its atom's shortest bond.", "A label such as O2 counts that element's sites, in the structure's order.", "The values with spin–orbit coupling rest on a further run, with no atom moved and the spins started along c. All the others leave it out.", "The ground state's band edges weren't searched for again with spin–orbit coupling, so its gap with that may be too wide. The ground state's two gaps alone don't show whether spin–orbit coupling has inverted the bands.", "In our tests on oxides, the gap in r²SCAN with a U missed measured ones by 0.5 eV on average, and was about as often too wide as too narrow.", "With a U, an order of the d orbitals can distort a crystal far more than it really does."], "caution": "Some of these results are doubtful; see the notes after them.", "values": {"magnetic_order": "ferromagnetic", "kind_of_order_is_decided_in_this_method": false, "net_moment_μB_per_formula_unit": 4.0, "magnetisation_T": 0.088, "site_moments_μB": {"Fe": 3.15, "O2": 0.07}, "with_spin_orbit": {"sizes_of_spin_moments_μB": {"Fe": 3.15}, "net_spin_moment_μB_per_formula_unit": 3.99}, "without_it_on_the_same_k_points": {"sizes_of_spin_moments_μB": {"Fe": 3.15}, "net_spin_moment_μB_per_formula_unit": 4.0}, "list_of_orders": [{"order": "parallel spins", "energy_meV_per_magnetic_atom": 0}, {"order": "spins opposed in half of the Fe–Fe pairs at 8.84 Å", "energy_meV_per_magnetic_atom": 0.0}, {"order": "spins opposed in all of the Fe–Fe pairs at 8.84 Å", "energy_meV_per_magnetic_atom": 0.2}]}, "structure": {"cell": {"a": 10.168, "b": 10.181, "c": 10.26}, "sites": [["Bi", "8k", 0.0177, 0.1761, 0.6811], ["Bi", "8k", 0.1752, 0.3183, 0.9825], ["Bi", "8k", 0.1805, 0.4829, 0.322], ["Fe", "2a", 0, 0, 0], ["O", "8k", 0.0112, 0.3688, 0.2558], ["O", "8k", 0.0864, 0.1103, 0.1078], ["O", "8k", 0.136, 0.2518, 0.5123], ["O", "8k", 0.1959, 0.1969, 0.8031], ["O", "8k", 0.2469, 0.4894, 0.8675]], "relaxed_in": "r²SCAN+U (U = 2.5 eV on Fe)", "starting_structure": "a guess, made by putting other elements into another crystal's structure, and relaxing or resizing it with learned potentials"}, "ground_state": {"method": "r²SCAN+U", "program": "dft", "energy_above_hull_meV_per_atom": 18}, "notes_on_the_results": {"notes": ["By their coarse meshes of k-points, the list's energies can be several meV off.", "The crystal's relaxation began in space group I23 with 33 atoms in the primitive cell, and didn't keep that symmetry.", "The magnetic order is undecided, since the lowest states are too close to rank with confidence. One of them has opposed spins and no net moment, and the values are for another. The spins lie 8.8 Å or more apart and hardly couple, so they would be paramagnetic at all but the lowest temperatures.", "This is the lowest state found from 11 collinear starts. The list's distances and energies, per Fe, are from rougher runs with fewer k-points, on one structure close to the final one. With the two compared states relaxed and with the full k-points, the best other state lies within 0.1 meV per Fe of it. The gap depends on the order: in r²SCAN+U and on the same k-points, another state, with opposed spins and no net moment, has a gap that is 0.06 eV wider.", "The starting structure's symmetry leaves electrons in a partly filled degenerate level, so strains that split it were tried too, and led to this state.", "The electrons with a U may settle in several states, and this is the lowest that a search found in this cell. The orbitals with a U have less symmetry than the starting structure, and the atoms were free to follow."]}}